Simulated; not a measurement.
{"formula": "Ta4Nb4Ru", "space_group": "I4/mmm", "property": "relaxed structure and formation energy", "method": {"name": "r²SCAN", "program": "dft", "known_error": "On alloys and other crystals with few anions or none in our tests, it missed measured formation enthalpies by 0.05 eV per atom and volumes by 1.5% on average. Its competing phases and elements may have used any of our builds. Put on one zero, their energies agreed within 0.13 meV per atom in nine of ten, but about one magnetic run in fifty ended in another state."}, "notes": ["A learned potential took the relaxation's first steps, and DFT finished it. No distortion of lower symmetry was looked for, except any that an order of spins or orbitals brings, so the crystal may be unstable against one.", "The values with spin–orbit coupling rest on a further run, with no atom moved. All the others leave it out.", "The hull is built from a list of measured and predicted phases of these elements, in the same method. Most of those were relaxed by a learned potential and then loosely by DFT, which in a few left the potential's cell as it was.", "In our tests the cohesive energies of 22 transition metals missed by 0.4 eV per atom on average, and a compound carries its elements' errors in proportion.", "The states at the Fermi level are averaged over about 0.1 eV.", "The formation energy is relative to bcc Ta, bcc Nb and hcp Ru.", "Our list of phases has no other structure of this formula, so none was compared."], "values": {"formation_energy_eV_per_atom": -0.166, "energy_above_hull_meV_per_atom": 0, "cohesive_energy_eV_per_atom": 7.26, "band_gap_eV": 0.0, "states_at_fermi_level_per_eV_per_atom": 1.0, "unenhanced_sommerfeld_coefficient_mJ_per_K2_per_mol_of_atoms": 2.36, "density_g_per_cm3": 12.7, "volume_Å3_per_atom": 17.38, "magnetic_order": "none", "formation_energy_with_spin_orbit_eV_per_atom": -0.17, "band_gap_with_spin_orbit_eV": 0.0, "states_at_fermi_level_with_spin_orbit_per_eV_per_atom": 1.01, "dimensions_of_bonding": 3, "is_polar": false, "nearest_neighbours_Å": {"Ta–Ru": 2.78, "Ta–Nb": 2.82}, "neighbours": {"Ta": "2 Ru at 2.78 Å, 6 Nb (4 at 2.82 and 2 at 3.32 Å) and 6 Ta (2 at 2.93, 2 at 3.18 and 2 at 3.25 Å)", "Nb": "6 Ta (4 at 2.82 and 2 at 3.32 Å), 7 Nb (4 at 2.84, 2 at 3.25 and 1 at 3.29 Å) and 1 Ru at 3.26 Å", "Ru": "8 Ta at 2.78 Å, 2 Ru at 3.25 Å and 4 Nb at 3.26 Å"}, "lowest_mixture_of_other_formulas": [{"formula": "Ta4NbRu", "space_group": "Cmmm", "share_of_atoms": 0.667, "formation_energy_eV_per_atom": -0.239, "structure_is_by_analogy": true}, {"formula": "Nb", "share_of_atoms": 0.333}], "energy_above_that_mixture_meV_per_atom": -6}, "structure": {"cell": {"a": 9.813, "c": 3.249}, "sites": [["Ta", "8h", 0.3378, 0.3378, 0], ["Nb", "8i", 0.3323, 0, 0], ["Ru", "2a", 0, 0, 0]], "relaxed_in": "r²SCAN", "before_relaxation": {"source": "a calculated one from the Alexandria database", "space_group": "I4/mmm", "cell": {"a": 9.832, "c": 3.279}, "sites": [["Ta", "8h", 0.3372, 0.3372, 0], ["Nb", "8i", 0.3322, 0, 0], ["Ru", "2a", 0, 0, 0]]}}, "notes_on_the_results": {"notes": ["The relaxed crystal is itself among the listed phases, one from Alexandria.", "No lower state came from starting with parallel or opposed spins."]}, "run_times": {"relaxation_and_ground_state": ["The learned potential PET-MAD, first guess at the structure, which DFT may not use (9 atoms): 11 s on 4 vCPUs (AMD EPYC).", "r²SCAN single point, 13 runs (9 atoms): from 11 s (375 k-points, light settings) to 40 s (375 k-points, spin-polarised, light settings) on 4 vCPUs (AMD EPYC), summing to 4.4 min.", "r²SCAN single point, 6 runs (spin-polarised, light settings): from 10 s to 36 s (both of those: 18 atoms, 160 k-points) on 16 vCPUs (AMD EPYC), summing to 1.8 min.", "r²SCAN relaxation (9 atoms, 375 k-points, 5 steps): 8 s on 16 vCPUs (AMD EPYC).", "r²SCAN single point with band energies (9 atoms, 375 k-points, bands at 134 k-points): 10 s on 16 vCPUs (AMD EPYC).", "r²SCAN single point with density of states (9 atoms, 135 k-points, 1,080-point k-mesh for the density of states): 23 s on 4 vCPUs (AMD EPYC).", "r²SCAN+SOC single point with density of states (9 atoms, 135 k-points, 1,080-point k-mesh for the density of states): 25 s on 16 vCPUs (AMD EPYC).", "Together these used 59 vCPU-minutes."]}}